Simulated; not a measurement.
{"series": "Ions by the loss of X from Ti(OH)3X, in the gas", "what_changes": "the ligand X", "about": "These values are gathered from the members' own records, and the series may have further members that aren't given here. A pair of members is compared in the methods that have both. The methods disagree on it if two put it in opposite orders, each by more than any stated margin, and it's otherwise too close to tell if one is within that margin. Signs are counted likewise. A percentage is null where the mean size is within the margin. Agreement between methods doesn't show that they're right.", "quantities": [{"quantity": "the threshold at 0 K of dissociative attachment, with the electron on what is lost, in eV", "methods_and_checks": ["A threshold is the least energy that an electron has to bring for the parts at rest, with no barrier or resonance calculated, and a negative one means that the step gives out energy. Single points in PySCF, in a triple-zeta basis with diffuse functions (quadruple zeta for CCSD(T)), on ωB97X-D3(BJ) structures, with a shared spin–orbit shift and, unless the value is vertical, zero-point energy. A member may never have been made. Each ion has the lowest form that any start reached. Other isomers weren't searched for, and may lie lower. Thresholds of attachment aren't checked against measurements."], "members": [{"member": "e⁻ + TiCp(OH)3 → Ti(OH)3 + Cp⁻ (X = Cp)", "ωB97M-V": 1.0, "PBE0-D3(BJ)": 1.14, "r²SCAN-D4": 1.37, "B2GP-PLYP-D3(BJ)": 1.27}, {"member": "e⁻ + TiF(OH)3 → Ti(OH)3 + F⁻ (X = F)", "ωB97M-V": 2.32, "PBE0-D3(BJ)": 2.46, "r²SCAN-D4": 2.77, "B2GP-PLYP-D3(BJ)": 2.45, "CCSD(T)": 2.5}, {"member": "e⁻ + TiCl(OH)3 → Ti(OH)3 + Cl⁻ (X = Cl)", "ωB97M-V": 0.48, "PBE0-D3(BJ)": 0.67, "r²SCAN-D4": 0.93, "B2GP-PLYP-D3(BJ)": 0.75, "CCSD(T)": 0.72}, {"member": "e⁻ + Ti(NMe2)(OH)3 → Ti(OH)3 + NMe2⁻ (X = NMe2, dimethylamido)", "ωB97M-V": 2.39, "PBE0-D3(BJ)": 2.52, "r²SCAN-D4": 2.68, "B2GP-PLYP-D3(BJ)": 2.68, "CCSD(T)": 2.71}, {"member": "e⁻ + Ti(OH)4 → Ti(OH)3 + OH⁻ (X = OH, hydroxo)", "ωB97M-V": 2.64, "PBE0-D3(BJ)": 2.81, "r²SCAN-D4": 3.05, "B2GP-PLYP-D3(BJ)": 2.79, "CCSD(T)": 2.8}], "agreement": {"margin": 0.05, "all methods": {"on_each_member's_sign": {"agree": 5, "disagree": 0}, "on_each_pair's_order": {"agree": 9, "disagree": 1}}, "PBE0-D3(BJ) against ωB97M-V": {"on_each_member's_sign": {"agree": 5, "disagree": 0}, "on_each_pair's_order": {"agree": 10, "disagree": 0}, "mean_difference": 0.154, "mean_absolute_difference_as_percent_of_the_mean_size": 8.7, "mean_absolute_difference_in_changes_between_members_as_percent_of_their_mean_size": 2.6}, "r²SCAN-D4 against ωB97M-V": {"on_each_member's_sign": {"agree": 5, "disagree": 0}, "on_each_pair's_order": {"agree": 9, "disagree": 1}, "mean_difference": 0.394, "mean_absolute_difference_as_percent_of_the_mean_size": 22.3, "mean_absolute_difference_in_changes_between_members_as_percent_of_their_mean_size": 7.0}, "B2GP-PLYP-D3(BJ) against ωB97M-V": {"on_each_member's_sign": {"agree": 5, "disagree": 0}, "on_each_pair's_order": {"agree": 10, "disagree": 0}, "mean_difference": 0.222, "mean_absolute_difference_as_percent_of_the_mean_size": 12.6, "mean_absolute_difference_in_changes_between_members_as_percent_of_their_mean_size": 7.7}, "CCSD(T) against ωB97M-V": {"on_each_member's_sign": {"agree": 4, "disagree": 0}, "on_each_pair's_order": {"agree": 6, "disagree": 0}, "mean_difference": 0.225, "mean_absolute_difference_as_percent_of_the_mean_size": 11.5, "mean_absolute_difference_in_changes_between_members_as_percent_of_their_mean_size": 8.2}}}, {"quantity": "the threshold at 0 K of dissociative ionisation, in eV", "methods_and_checks": ["A threshold is the least energy that an electron has to bring for the parts at rest, with no barrier or resonance calculated, and a negative one means that the step gives out energy. Single points in PySCF, in a triple-zeta basis with diffuse functions (quadruple zeta for CCSD(T)), on ωB97X-D3(BJ) structures, with a shared spin–orbit shift and, unless the value is vertical, zero-point energy. A member may never have been made. Each ion has the lowest form that any start reached. Other isomers weren't searched for, and may lie lower. The check that follows covers only the members that are marked as within it. On 16 measured thresholds of dissociative ionisation (of halomethanes, three hydrides and three carbonyls), ωB97M-V is off by a mean of 0.25 eV (2.1%), which passes the limit of 3% that was set beforehand, as do its trends."], "members": [{"member": "e⁻ + TiCp(OH)3 → Ti(OH)3⁺ + Cp + 2 e⁻ (X = Cp)", "ωB97M-V": 10.24, "PBE0-D3(BJ)": 10.21, "r²SCAN-D4": 10.19, "B2GP-PLYP-D3(BJ)": 10.39}, {"member": "e⁻ + TiF(OH)3 → Ti(OH)3⁺ + F + 2 e⁻ (X = F)", "ωB97M-V": 13.11, "PBE0-D3(BJ)": 13.02, "r²SCAN-D4": 13.19, "B2GP-PLYP-D3(BJ)": 13.08, "CCSD(T)": 13.21}, {"member": "e⁻ + TiCl(OH)3 → Ti(OH)3⁺ + Cl + 2 e⁻ (X = Cl)", "ωB97M-V": 11.53, "PBE0-D3(BJ)": 11.53, "r²SCAN-D4": 11.63, "B2GP-PLYP-D3(BJ)": 11.54, "CCSD(T)": 11.62}, {"member": "e⁻ + Ti(NMe2)(OH)3 → Ti(OH)3⁺ + NMe2 + 2 e⁻ (X = NMe2, dimethylamido)", "ωB97M-V": 10.32, "PBE0-D3(BJ)": 10.26, "r²SCAN-D4": 10.21, "B2GP-PLYP-D3(BJ)": 10.43, "CCSD(T)": 10.59}, {"member": "e⁻ + Ti(OH)4 → Ti(OH)3⁺ + OH + 2 e⁻ (X = OH, hydroxo)", "ωB97M-V": 11.81, "PBE0-D3(BJ)": 11.73, "r²SCAN-D4": 11.79, "B2GP-PLYP-D3(BJ)": 11.81, "CCSD(T)": 11.95}], "agreement": {"margin": 0.05, "all methods": {"on_each_member's_sign": {"agree": 5, "disagree": 0}, "on_each_pair's_order": {"agree": 9, "disagree": 0, "too_close_to_tell": 1}}, "PBE0-D3(BJ) against ωB97M-V": {"on_each_member's_sign": {"agree": 5, "disagree": 0}, "on_each_pair's_order": {"agree": 9, "disagree": 0, "too_close_to_tell": 1}, "mean_difference": -0.052, "mean_absolute_difference_as_percent_of_the_mean_size": 0.5, "mean_absolute_difference_in_changes_between_members_as_percent_of_their_mean_size": 3.2}, "r²SCAN-D4 against ωB97M-V": {"on_each_member's_sign": {"agree": 5, "disagree": 0}, "on_each_pair's_order": {"agree": 9, "disagree": 0, "too_close_to_tell": 1}, "mean_difference": 0.0, "mean_absolute_difference_as_percent_of_the_mean_size": 0.6, "mean_absolute_difference_in_changes_between_members_as_percent_of_their_mean_size": 7.6}, "B2GP-PLYP-D3(BJ) against ωB97M-V": {"on_each_member's_sign": {"agree": 5, "disagree": 0}, "on_each_pair's_order": {"agree": 9, "disagree": 0, "too_close_to_tell": 1}, "mean_difference": 0.048, "mean_absolute_difference_as_percent_of_the_mean_size": 0.5, "mean_absolute_difference_in_changes_between_members_as_percent_of_their_mean_size": 6.5}, "CCSD(T) against ωB97M-V": {"on_each_member's_sign": {"agree": 4, "disagree": 0}, "on_each_pair's_order": {"agree": 6, "disagree": 0}, "mean_difference": 0.15, "mean_absolute_difference_as_percent_of_the_mean_size": 1.3, "mean_absolute_difference_in_changes_between_members_as_percent_of_their_mean_size": 6.7}}}, {"quantity": "the threshold at 0 K of dissociative attachment, with the electron on what remains, in eV", "methods_and_checks": ["A threshold is the least energy that an electron has to bring for the parts at rest, with no barrier or resonance calculated, and a negative one means that the step gives out energy. Single points in PySCF, in a triple-zeta basis with diffuse functions (quadruple zeta for CCSD(T)), on ωB97X-D3(BJ) structures, with a shared spin–orbit shift and, unless the value is vertical, zero-point energy. A member may never have been made. Each ion has the lowest form that any start reached. Other isomers weren't searched for, and may lie lower. Thresholds of attachment aren't checked against measurements."], "members": [{"member": "e⁻ + TiCp(OH)3 → Ti(OH)3⁻ + Cp (X = Cp)", "ωB97M-V": 2.6, "PBE0-D3(BJ)": 2.8, "r²SCAN-D4": 2.94, "B2GP-PLYP-D3(BJ)": 2.93}, {"member": "e⁻ + TiF(OH)3 → Ti(OH)3⁻ + F (X = F)", "ωB97M-V": 5.47, "PBE0-D3(BJ)": 5.62, "r²SCAN-D4": 5.94, "B2GP-PLYP-D3(BJ)": 5.62, "CCSD(T)": 5.54}, {"member": "e⁻ + TiCl(OH)3 → Ti(OH)3⁻ + Cl (X = Cl)", "ωB97M-V": 3.88, "PBE0-D3(BJ)": 4.13, "r²SCAN-D4": 4.38, "B2GP-PLYP-D3(BJ)": 4.07, "CCSD(T)": 3.94}, {"member": "e⁻ + Ti(NMe2)(OH)3 → Ti(OH)3⁻ + NMe2 (X = NMe2, dimethylamido)", "ωB97M-V": 2.67, "PBE0-D3(BJ)": 2.86, "r²SCAN-D4": 2.96, "B2GP-PLYP-D3(BJ)": 2.96, "CCSD(T)": 2.92}, {"member": "e⁻ + Ti(OH)4 → Ti(OH)3⁻ + OH (X = OH, hydroxo)", "ωB97M-V": 4.17, "PBE0-D3(BJ)": 4.32, "r²SCAN-D4": 4.54, "B2GP-PLYP-D3(BJ)": 4.34, "CCSD(T)": 4.27}], "agreement": {"margin": 0.05, "all methods": {"on_each_member's_sign": {"agree": 5, "disagree": 0}, "on_each_pair's_order": {"agree": 9, "disagree": 0, "too_close_to_tell": 1}}, "PBE0-D3(BJ) against ωB97M-V": {"on_each_member's_sign": {"agree": 5, "disagree": 0}, "on_each_pair's_order": {"agree": 10, "disagree": 0}, "mean_difference": 0.188, "mean_absolute_difference_as_percent_of_the_mean_size": 5.0, "mean_absolute_difference_in_changes_between_members_as_percent_of_their_mean_size": 3.5}, "r²SCAN-D4 against ωB97M-V": {"on_each_member's_sign": {"agree": 5, "disagree": 0}, "on_each_pair's_order": {"agree": 9, "disagree": 0, "too_close_to_tell": 1}, "mean_difference": 0.394, "mean_absolute_difference_as_percent_of_the_mean_size": 10.5, "mean_absolute_difference_in_changes_between_members_as_percent_of_their_mean_size": 7.6}, "B2GP-PLYP-D3(BJ) against ωB97M-V": {"on_each_member's_sign": {"agree": 5, "disagree": 0}, "on_each_pair's_order": {"agree": 9, "disagree": 0, "too_close_to_tell": 1}, "mean_difference": 0.226, "mean_absolute_difference_as_percent_of_the_mean_size": 6.0, "mean_absolute_difference_in_changes_between_members_as_percent_of_their_mean_size": 6.6}, "CCSD(T) against ωB97M-V": {"on_each_member's_sign": {"agree": 4, "disagree": 0}, "on_each_pair's_order": {"agree": 6, "disagree": 0}, "mean_difference": 0.12, "mean_absolute_difference_as_percent_of_the_mean_size": 3.0, "mean_absolute_difference_in_changes_between_members_as_percent_of_their_mean_size": 6.9}}}]}